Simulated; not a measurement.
{"formula": "NaSrFeF6", "space_group": "P2_12_12_1", "property": "lattice thermal conductivity", "of": {"temperature_K": 300}, "method": {"name": "the phonons' Boltzmann equation with three-phonon, four-phonon and isotope scattering but none by spins, and wave-like tunnelling between branches, on forces from r²SCAN+U", "program": "The DFT code, phono3py 4.13 and FourPhonon 1.3, with our own scripts for the force constants", "known_error": "In our test of r²SCAN near 300 K on 7 crystals with such strongly damped phonons, it was typically a factor of 1.4 from the measured value, and mostly too low. None of those was a metal or a magnet, or held hydrogen."}, "notes": ["The conductivity is a mean over directions, for the perfect lattice as it is at 0 K, whether or not that survives to this temperature.", "The force constants were fitted to the forces in 70 randomly displaced supercells, with Born charges found by perturbation theory with PBEsol+U, on the crystal as relaxed in that, with a U of 3.5 eV on Fe.", "The forces are those of the ferromagnetic state that was calculated, at 0 K. Heat that the spins carry is left out, and so is their scattering of phonons. That scattering would lower the lattice's part, above all where the spins are disordered. In our test at 300 K, MnF₂, MnO and MnTe, and NiO and Fe₂O₃ with a U, came out at 0.7 to 1.4 times their measured conductivities, but Cr₂O₃ at 3.4 times.", "The strongest bonds set the cubic forces' share, which says little of a loosely held atom.", "The carriers' medians are weighted by the heat that each mode carries, and that of the free path needn't be the product of the other two. These medians follow whichever modes still carry the heat, so more scattering can raise them.", "Branches are counted from the lowest at each wavevector.", "The phonons' mesh has 175 wavevectors, and a listed mode's share of the heat is that of all its equivalent wavevectors together. The modes nearest Γ also stand for the longer waves that the mesh misses, so their shares, and those of the lowest frequencies, depend on the mesh. The four-phonon rates are sampled at random, so the lifetime and share of a mode that is scattered mostly that way can be far off.", "Tunnelling between branches is in the conductivity, and is left out of the shares of the heat and of the medians.", "An element's sites are numbered in the order in which the structure lists them.", "The heat capacity and the diffusivity too are the vibrations' alone.", "Wavevectors q are in the reciprocal axes of the conventional cell.", "The remaining notes are on the crystal's structure and ground state.", "In our tests on five chlorides and bromides, the gap in r²SCAN with a U was up to 1.5 eV too narrow. We have tested no fluoride, whose gap may be several eV too narrow.", "r²SCAN+U can choose the wrong magnetic order, or give one to a crystal that really has none."], "caution": "Some of these results are doubtful; see the notes after them.", "values": {"conductivity_W_per_m_K": 0.84, "conductivity_by_axis_W_per_m_K": {"a": 0.89, "b": 0.78, "c": 0.85}, "isotopically_pure_conductivity_W_per_m_K": 0.84, "conductivity_in_100_nm_grains_W_per_m_K": 0.81, "conductivity_by_axis_within_one_100_nm_grain_W_per_m_K": {"a": 0.86, "b": 0.77, "c": 0.79}, "frequency_below_which_heat_is_carried_in_100_nm_grains_cm-1": {"50%": 46, "90%": 221}, "percent_of_heat_by_the_lowest_three_branches_in_100_nm_grains": 52, "lattice_thermal_diffusivity_mm2_per_s": 0.34, "isochoric_heat_capacity_MJ_per_m3_K": 2.49, "heat_carriers": {"median_free_path_nm": 2.7, "median_speed_km_per_s": 1.7, "median_lifetime_ps": 1.6, "percent_of_heat_capacity_that_carries_half_the_heat": 0.89}, "frequency_below_which_heat_is_carried_cm-1": {"50%": 39, "90%": 201}, "percent_of_heat_by_frequency_cm-1": {"0 to 50": 58, "50 to 100": 21, "100 to 150": 7, "150 to 200": 4, "200 to 250": 2, "250 to 300": 1, "300 to 350": 1, "350 to 400": 1, "over 400": 5}, "percent_of_heat_by_branch": {"1": 17, "2": 29, "3": 11, "4": 4, "5": 2, "6": 3, "7 to 108": 34}, "modes_that_carry_the_most_heat": [{"branch": 2, "at": "q = (0, 0, 1/5)", "equivalent_wavevectors": 2, "frequency_cm-1": 17, "speed_km_per_s": 2.5, "lifetime_ps": 20, "percent_of_heat": 5.1}, {"branch": 1, "at": "q = (0, 0, 1/5)", "equivalent_wavevectors": 2, "frequency_cm-1": 14, "speed_km_per_s": 2.2, "lifetime_ps": 23, "percent_of_heat": 4.5}, {"branch": 2, "at": "q = (1/7, 0, 0)", "equivalent_wavevectors": 2, "frequency_cm-1": 24, "speed_km_per_s": 2.7, "lifetime_ps": 10, "percent_of_heat": 4.5}, {"branch": 2, "at": "q = (1/7, 1/5, 1/5)", "equivalent_wavevectors": 8, "frequency_cm-1": 28, "speed_km_per_s": 2.1, "lifetime_ps": 5.0, "percent_of_heat": 3.5}, {"branch": 3, "at": "q = (0, 0, 1/5)", "equivalent_wavevectors": 2, "frequency_cm-1": 29, "speed_km_per_s": 4.1, "lifetime_ps": 4.9, "percent_of_heat": 3.4}, {"branch": 2, "at": "q = (0, 1/5, 0)", "equivalent_wavevectors": 2, "frequency_cm-1": 16, "speed_km_per_s": 2.1, "lifetime_ps": 15, "percent_of_heat": 3.1}, {"branch": 2, "at": "q = (1/7, 0, 1/5)", "equivalent_wavevectors": 4, "frequency_cm-1": 23, "speed_km_per_s": 2.0, "lifetime_ps": 6.2, "percent_of_heat": 2.4}, {"branch": 2, "at": "q = (1/7, 1/5, 0)", "equivalent_wavevectors": 4, "frequency_cm-1": 26, "speed_km_per_s": 2.0, "lifetime_ps": 6.1, "percent_of_heat": 2.3}], "heat_capacity_weighted_anharmonic_linewidth_percent_of_frequency": 7.7, "cubic_forces_at_classical_thermal_displacements_percent_of_harmonic": 22, "four_phonon_percent_of_heat_carrying_phonons_scattering": 25, "tunnelling_percent_of_conductivity": 60}, "structure": {"cell": {"a": 5.409, "b": 9.281, "c": 10.318}, "sites": [["Na", "4a", 0.0429, 0.1475, 0.0865], ["Sr", "4a", 0.005, 0.6863, 0.8206], ["Fe", "4a", 0.0424, 0.5016, 0.1249], ["F", "4a", 0.1415, 0.995, 0.5349], ["F", "4a", 0.1474, 0.8378, 0.3146], ["F", "4a", 0.2055, 0.1218, 0.2946], ["F", "4a", 0.2055, 0.6449, 0.5865], ["F", "4a", 0.2226, 0.6602, 0.0433], ["F", "4a", 0.2319, 0.5283, 0.2833]], "relaxed_in": "r²SCAN+U (U = 2.5 eV on Fe)", "starting_structure": "a measured one from the Crystallography Open Database"}, "ground_state": {"method": "r²SCAN+U", "program": "dft", "energy_above_hull_meV_per_atom": 1, "magnetic_order": "ferromagnetic", "kind_of_order_is_decided_in_this_method": false}, "notes_on_the_results": {"notes": ["The conductivity would be 17% higher without four-phonon scattering, and unchanged in the relaxation-time approximation.", "Our own correction for the longest sound waves, which phono3py's mesh samples poorly, gives 6% of the conductivity.", "The grains' walls are taken to scatter every phonon. The conductivity in grains includes 0.50 W/(m K) of tunnelling, which was calculated again with the walls' scattering added to the modes' widths. The values by axis within one grain include tunnelling.", "Tunnelling isn't calculated again for the mean values without four-phonon scattering and with one isotope of each element, but is held at 0.50 W/(m K).", "By the fitted force constants, the lowest optical mode at Γ is 39 cm⁻¹, with 66% of its kinetic energy on F (29% on F6 and 15% on F5), 17% on Fe and 11% on Sr; and the lowest mode of the waves that double the cell, at q = (0, 1/2, 0), is 19 cm⁻¹, with 59% of its kinetic energy on F (22% on F6 and 12% on F5), 21% on Sr and 14% on Fe. Under 40 cm⁻¹ the fit can be off by tens of cm⁻¹, and can hide a weak instability. A mode can be low because its atoms are heavy, so these shares needn't show which atom is held most loosely.", "At 300 K its phonons are strongly damped. Heat then also shifts their frequencies, which is left out, and can change the value by a third or more.", "A separate calculation of its harmonic spectrum, by frozen waves, found no imaginary mode at its own wavevectors.", "The remaining notes are on the crystal's structure and ground state.", "The magnetic order is undecided, since the lowest states are too close to rank with confidence.", "The gap depends on the order: in r²SCAN+U and on the same k-points, another state, with opposed spins and no net moment, has a gap that is 0.06 eV wider."]}, "run_times": {"this_property": ["Drawing of randomly displaced supercells: 4 s on 4 vCPUs (AMD EPYC).", "r²SCAN+U single point, 74 runs (spin-polarised): from 18 s (108 atoms, 4 k-points) to 3.1 min (180 atoms, 4 k-points) on 16 vCPUs, summing to 88 min.", "PBEsol+U single point (36 atoms, 24 k-points, spin-polarised): 53 s on 4 vCPUs (Intel Xeon).", "PBEsol+U single point (36 atoms, 72 k-points, spin-polarised): 19 s on 16 vCPUs (AMD EPYC).", "PBEsol+U relaxation (36 atoms, 24 k-points, spin-polarised, 6 steps): 18 s on 16 vCPUs (AMD EPYC).", "PBEsol+U single point with band energies, 2 runs (36 atoms, 72 k-points, spin-polarised): 45 s (bands at 11 k-points) and 49 s (bands at 59 k-points) on 16 vCPUs.", "PBEsol+U DFPT permittivity and Born charges with their ground state (36 atoms, 24 k-points, further k-points of its own for the field's response, spin-polarised): 43 s on 16 vCPUs (AMD EPYC).", "phono3py and FourPhonon, phonon Boltzmann transport with three-phonon scattering and randomly sampled four-phonon processes, after a fit of force constants to given forces (36 atoms, 175 three-phonon q-points): 14 min on 16 vCPUs (AMD EPYC).", "Together these used 28 vCPU-hours."]}}